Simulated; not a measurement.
{"formula": "AgCdInS3", "space_group": "Cm", "property": "surface energy and band edges", "of": {"face": "(2 0 -1)", "terminations": ["half a plane of Cd, with S at 1.38 Å beneath it as cut", "half a plane of Cd, with S at 0.49 Å beneath it as cut"]}, "method": {"name": "r²SCAN+rVV10 on a slab", "program": "dft"}, "notes": ["The cut leaves half of one plane on each side, and a face that ends in a whole plane can have very different values.", "The cut breaks 7.2 Cd–S (2.49 to 2.58 Å) and 3.6 Ag–S (2.56 Å) bonds per nm², for the two new faces together.", "The slab's two sides differ, so its energy and stress are their means, and any pair of numbers is in the order of the terminations.", "The slab is bare and stoichiometric. A learned potential (PET-OMat) chose its cut.", "The remaining notes are on the crystal's structure and ground state.", "r²SCAN+rVV10 puts Cu's and Ag's filled d levels too high, so such a compound's gap is typically 0.6 to 1.1 eV too narrow, and can close."], "caution": "Some of these results are doubtful; see the notes after them.", "values": {"mean_surface_energy_J_per_m2": null, "ionisation_energy_eV": null, "electron_affinity_eV": null}, "structure": {"cell": {"a": 13.647, "b": 4.076, "c": 5.87, "beta": 115.59}, "sites": [["Ag", "2a", 0, 0, 0], ["Cd", "2a", 0.3358, 0, 0.3373], ["In", "2a", 0.6627, 0, 0.6511], ["S", "2a", 0.167, 0, 0.9073], ["S", "2a", 0.5004, 0, 0.2547], ["S", "2a", 0.829, 0, 0.5848]], "relaxed_in": "r²SCAN+rVV10", "starting_structure": "a calculated one, made by putting other elements into a structure from the Materials Project or the Crystallography Open Database and relaxing it with the learned potential PET-OMat", "slab": {"atoms": 48, "thickness_A": 21.2, "surface_cell": {"a": 7.11, "b": 8.15, "gamma": 106.7}}}, "ground_state": {"method": "r²SCAN+rVV10", "program": "dft", "energy_above_hull_meV_per_atom": 20, "magnetic_order": "none"}, "notes_on_the_results": {"notes": ["As cut, the slab has an electric field inside, from a polar cut or from charge that passes between its sides, and it wasn't relaxed. Another termination of this face needn't have one. Such a field tilts a slab's levels, and makes its energy depend on its thickness. So its figures are unreliable, and none is given as a value."], "on_the_method": {"known_error": "None applies, since it gives no value."}}, "run_times": {"this_property": ["The learned potential PET-OMat, first guess at the structure, which DFT may not use (6 atoms): 11 s on 4 vCPUs (Intel Xeon).", "The learned potential PET-OMat, screening and relaxations of candidate slabs, 5 runs (at most 128 atoms): from 38 s (1 face) to 3.0 min (15 faces) on 16 vCPUs, summing to 6.0 min.", "r²SCAN+rVV10 relaxation in a fixed cell (36 atoms, 8 k-points, cell with vacuum, 5 steps): 1.9 min on 4 vCPUs (Intel Xeon 6975P-C).", "r²SCAN+rVV10 relaxation in a fixed cell (54 atoms, 8 k-points, cell with vacuum, 5 steps): 74 s on 16 vCPUs (AMD EPYC).", "r²SCAN+rVV10 single point, 7 runs: from 9 s (6 atoms, 196 k-points) to 2.2 min (24 atoms, 140 k-points, cell with vacuum) on 4 vCPUs, summing to 6.7 min.", "r²SCAN+rVV10 single point, 7 runs: from 8 s (12 atoms, 112 k-points) to 2.9 min (48 atoms, 56 k-points, cell with vacuum) on 16 vCPUs (AMD EPYC), summing to 7.3 min.", "r²SCAN+rVV10 single point (48 atoms, 16 k-points, cell with vacuum): 5 s on one H100 GPU.", "r²SCAN+rVV10 single point with band energies (54 atoms, 15 k-points, bands at 22 k-points, cell with vacuum): 2.7 min on 16 vCPUs (AMD EPYC).", "r²SCAN+rVV10 single point with band energies (6 atoms, 135 k-points, bands at 1 k-point): 8 s on 4 vCPUs (Intel Xeon 6975P-C).", "HSE06 single point with band energies (6 atoms, 135 k-points, bands at 1 k-point): 31 s on 16 vCPUs (Intel Xeon).", "r²SCAN+rVV10 single point with band energies (6 atoms, 135 k-points, bands at 1 k-point): 11 s on 4 vCPUs (Intel Xeon).", "r²SCAN+rVV10 single point, 12 runs: from 7 s (12 atoms, 112 k-points) to 9.2 min (72 atoms, 50 k-points, cell with vacuum) on 16 vCPUs, summing to 26 min.", "r²SCAN+rVV10 single point (6 atoms, 180 k-points): 20 s on 4 vCPUs (Intel Xeon).", "HSE06 single point (36 atoms, 6 k-points, cell with vacuum): 66 s on 16 vCPUs (AMD EPYC).", "Together these used 13 vCPU-hours and 5 s of an H100.", "These runs were for 7 cuts of its faces together."]}}